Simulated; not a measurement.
{"fragment": "CoCl2", "formula": "CoCl2", "covered_by": "Si*, 18 in the cell, or 16.1 a nm²", "face": "CoSi₂(111)", "about": "Part of a network of reactions for the thermal atomic layer deposition of CoSi2 on itself. The slab was cut from the crystal at rev-vdW-DF2's lattice (a = 5.349 Å), and is 10.7 Å thick, with its lowest 50% of atoms held and Si outermost. In rev-vdW-DF2 it had the lowest surface energy of 18 endings of 9 low-index faces that aren't polar, each in its smallest cell, at chemical potentials midway between those of the film's equilibria with its two neighbouring solids. In rev-vdW-DF2's tests of this slab with Cl, CO and an adatom, a finer k-mesh than the energies' moved an energy of adsorption by up to 0.02 eV (1.6%), a wider cell (where the site was the same) by 0.01 eV (1.2%), and more held layers by 0.09 eV (7.5%), where the percentages are of those energies' mean size.", "method": "Plane-wave PAW DFT in our DFT code. rev-vdW-DF2 made the structures and vibrations, from starts that learned potentials proposed, and r²SCAN+rVV10, optB88-vdW and RPBE are single points on those structures. optB88-vdW is close kin to rev-vdW-DF2, so their agreement shows little. RPBE has no dispersion, so it binds large fragments too weakly, to the slab and to each other. A star marks what is adsorbed. Energies are electronic, with no zero-point energy unless they say so. PET-MAD ran with D3 dispersion. The slab is Co36Si72, with its lowest 54 atoms held, in a cell of 1.12 nm² by 30 Å, with a dipole correction. Its k-mesh is 2×2 shifted for structures and 3×3 shifted for energies, which are extrapolated from a Gaussian smearing of 0.2 eV. Each energy had a search for lower electronic states. rev-vdW-DF2's also tested for a magnet, and the other methods have spin only where it found one. In a bond or a structure the slab's atoms are marked (s) and the layer's (l), and z is from the slab's highest atom under the layer alone. Atoms count as bonded within 1.22 times the sum of their covalent radii plus 0.1 Å, and hollows of different stacking aren't told apart. Wavenumbers are with the slab held still, so by the reduced mass the stretch of a bond to one of its atoms is too low, by up to about half where that atom is much the lighter. The layer is held still too, so the stretch of a heavy atom's bond to one of its light atoms can be several times too low. The layer serves as the surface. Its atoms stay near their places in the lowest arrangement found in which all touch the slab, and none of the slab's moves by over about 1.8 Å. Each energy is taken against that layer alone. Whatever the equation names is added to the whole layer. Whether such a layer would form, or last at a process's temperature, isn't tested here.", "the_layer_alone_in_rev-vdW-DF2": {"copies_by_their_bonds": {"Si to 1 Si": 9, "Si to 1 Co and 3 Si": 9}, "contacts_of_bonding_length_between_copies": {"Si–Si": 27}}, "known_errors": ["Against 9 binding energies of H, O and small molecules on Ru, Rh and Ir, derived from measurements, the mean absolute error was 0.33 eV (29% of the mean size) in rev-vdW-DF2, 0.49 (43%) in r²SCAN+rVV10, 0.33 (29%) in optB88-vdW and 0.29 (25%) in RPBE. In rev-vdW-DF2, all of them were too strong. RPBE's error is mostly that of NH₃ and two alkanes, which it binds too weakly or not at all. In rev-vdW-DF2, 7 differences between them of over 0.2 eV (0.61 on average) were 25% off, and 100% had the right sign. So rev-vdW-DF2 missed our pass mark (0.2 eV and 25%, with differences under 50% off and 85% right in sign). Trends between faces are barely tested. No measured case had a halogen, a precursor or a large ligand, or was on Mo or a compound.", "In all 26 whole reactions that were checked against tabulated enthalpies (of metal halides, carbonyls and RuO₄), all four methods put the way from the gaseous precursor to the film too far uphill, by a mean 1.6 to 1.9 eV a molecule (47% to 57% of the mean size). Their spread doesn't show this error, and how it's shared among the steps is unknown.", "That check is of clean faces. Among spectators only two values were checked, water's binding among O on Ru and CO's barrier to burning among O on Rh (with 0.44 of a layer, against the measured 0.5), and the mean absolute error was 0.18 eV (20% of the mean size) in rev-vdW-DF2, 0.33 (37%) in r²SCAN+rVV10, 0.18 (21%) in optB88-vdW and 0.27 (30%) in RPBE. These are too few for a pass.", "A lower arrangement may exist. A fragment that is no step's reactant has seldom had such a start.", "Of 161 random states and tops on covered faces, a search twice as long from another seed found one lower by over 0.1 eV for 29 (18%), by 1.12 eV at most, and only a higher one for 25. It found one for 1 of the 2 that had none.", "In 14 random cases with no spin in the narrower cells, VASP's r²SCAN+rVV10 gave the saddles' heights over their two ends within 0.008 eV of this program's on average (1.0% of their mean size), and 0.04 eV at worst."], "search": "The learned potential PET-MAD relaxed 112 starts, and then 64 changes to the lowest. The starts brought the free molecule down onto the layer, and as that could bond its centre to the surface, 48 more were docked. Another learned potential relaxed the lowest again, with more starts. DFT relaxed 4 of the proposed structures.", "reaction": "CoCl2(g) → CoCl2*", "its_energy_eV": {"covered": {"rev-vdW-DF2": -3.43, "r²SCAN+rVV10": -2.86, "optB88-vdW": -3.29, "RPBE": -2.25, "range": "1.18 eV, 40% of their mean size (0.57 eV without RPBE)", "signs": "agree"}, "clean": {"rev-vdW-DF2": -3.55, "r²SCAN+rVV10": -2.99, "optB88-vdW": -3.37, "RPBE": -2.37}}, "rise_from_the_clean_face_eV": {"rev-vdW-DF2": 0.12, "r²SCAN+rVV10": 0.13, "optB88-vdW": 0.08, "RPBE": 0.11, "range": "0.05 eV, 45% of their mean size (0.05 eV without RPBE)", "signs": "agree"}, "in_rev-vdW-DF2": {"bonded": "Co to 4 Si; Cl to 1 Si (×2)", "bonded_on_the_clean_face": "Co to 3 Co and 4 Si; Cl to 1 Si (×2)", "bonds_to_the_slab_Å": {"Co1–Si(l)": [2.12, 2.29, 2.29, 2.29], "Cl2–Si(l)": [2.23], "Cl3–Si(l)": [2.23]}, "own_bonds_Å": {"Co1–Cl2": 2.35, "Co1–Cl3": 2.35}, "bader_charge_e": -1.56, "bader_charges_e": {"Co1": -0.31, "Cl2": -0.63, "Cl3": -0.63}, "work_function_eV": {"the_layer_alone": 5.13, "with_it": 5.18}, "structure_Å": "Co1 0.00 0.00 3.38; Cl2 0.22 1.92 4.72; Cl3 -1.56 -1.15 4.71; Si(l) 1.88 -1.09 2.66; Si(l) -1.77 -1.14 2.50; Si(l) 0.10 2.11 2.50; Si(l) 0.09 -0.05 1.27"}, "doubts": ["Some of these results are doubtful; see the notes after them."], "notes_on_the_results": {"doubts": ["On PET-MAD 76 of 112 starts of CoCl2* broke up, so it may split as it lands. Its state is only the lowest that stayed whole."]}, "run_times": ["a search for a fragment's layers with the learned potential PET-MAD (134 atoms): 4,875 s on 16 vCPUs (AMD EPYC).", "anneals by molecular dynamics, and relaxations with a learned potential, and not DFT (126 atoms): 145 s on one shared H100.", "relaxations with a learned potential, and not DFT, 2 runs (126 to 129 atoms): 2 to 16 s each on one shared H100.", "rev-vdW-DF2 relaxation of a slab in our DFT code, 7 runs (126 to 129 atoms): 55 to 409 s each on 16 vCPUs (AMD EPYC, Intel Xeon).", "rev-vdW-DF2 single point on a slab in our DFT code, with a search for lower electronic states, 4 runs (126 to 129 atoms): 33 to 622 s each on 16 vCPUs (AMD EPYC).", "a search for a fragment's poses with the learned potential PET-MAD (129 atoms): 1,507 s on 16 vCPUs (AMD EPYC).", "r²SCAN+rVV10 single point on a slab in our DFT code, with a search for lower electronic states, 2 runs (126 to 129 atoms): 220 to 224 s each on 16 vCPUs (AMD EPYC).", "optB88-vdW single point on a slab in our DFT code, with a search for lower electronic states, 2 runs (126 to 129 atoms): 64 to 109 s each on 16 vCPUs (AMD EPYC, Intel Xeon).", "RPBE single point on a slab in our DFT code, with a search for lower electronic states, 2 runs (126 to 129 atoms): 60 s each on 16 vCPUs (AMD EPYC).", "rev-vdW-DF2 force constants of an adsorbate by finite differences in our DFT code (129 atoms): 673 s on 16 vCPUs (Intel Xeon)."]}